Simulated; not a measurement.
{"formula": "Ba4SeS3", "space_group": "Cmmm", "property": "point defect", "of": {"defect": "Pm on Ba's site", "site": ["Ba", "4g", 0.2446, 0, 0]}, "method": {"name": "r²SCAN+rVV10 supercell at one k-point, searched from several starting structures in PBEsol, corrected for its size, and set against HSE06's band edges, with the 4f electrons of Pm held in the core, as many as Pm³⁺ has", "program": "VASP 6.6.1, with our DFT code for the band edges and the permittivity, and pydefect 0.10.1 for the correction", "known_error": "This sort of defect wasn't checked systematically, but donors' levels deeper than 0.1 eV were 0.4 eV from measured ones on average, and anion vacancies' 0.6 eV; any level at which the 4f shell of Pm gains or loses an electron is missing, and so is any charge that needs one; formation energies were 0.5 eV off for Schottky and Frenkel pairs, nearly all in halides, and a like calculation of neutral oxygen vacancies was 0.8 eV off."}, "notes": ["Charges from +1 to −1 were calculated, in a supercell of 48 atoms whose images lie 12.1 Å apart. There, at one mean-value k-point, away from Γ, VASP relaxed eleven defect structures with PBEsol, and then, with r²SCAN+rVV10, the best at each charge that the defect held. A relaxation stops, often at its first step in the second functional, once it is predicted to gain under 4 meV more in the first or 8 meV in the second, and that gain is counted. One that runs out of steps may have up to 50 meV left. The size correction (after Kumagai and Oba) uses a static permittivity of 12.7. Of two sites it is on the one that is lowest at a charge of +1, by 0.02 eV in PBEsol. Its other charges were started only there, and on another site its levels may differ.", "The remaining notes are on the crystal's structure and ground state.", "The gap in r²SCAN+rVV10 is typically 20 to 30% too narrow, by our tests."], "caution": "Some of these results are doubtful; see the notes after them.", "structure": {"cell": {"a": 9.118, "b": 12.894, "c": 4.558}, "sites": [["Ba", "4g", 0.2446, 0, 0], ["Ba", "4j", 0, 0.2473, 0.5], ["Se", "2c", 0.5, 0, 0.5], ["S", "2d", 0, 0, 0.5], ["S", "4e", 0.25, 0.25, 0]], "relaxed_in": "r²SCAN+rVV10", "starting_structure": "a calculated one from the Alexandria database"}, "values": {"host_band_gap_eV": 2.99, "stable_charges": [1, 0], "further_charges_may_be_stable": true, "transition_levels": [{"charges": "+1/0", "above_valence_band_eV": 2.96, "below_conduction_band_eV": 0.04, "kind": "shallow donor"}], "formation_energy_with_fermi_level_at_valence_band_top_eV": {"+1": -2.47, "0": 0.49}, "formation_energy_with_fermi_level_in_mid_gap_eV": -0.97, "growth_for_these_energies": {"favours_the_defect": "most", "chemical_potentials_from_elements_at_0_K_eV": {"Pm": 0.0, "Ba": -0.19}, "in_equilibrium_with": ["the phases into which the crystal would decompose, in its place", "solid BaS from the Materials Project", "solid PmS from the Materials Project"]}}, "ground_state": {"method": "r²SCAN+rVV10", "program": "our DFT code", "energy_above_hull_meV_per_atom": 5, "magnetic_order": "none"}, "notes_on_the_results": {"notes": ["Aligned by the mean electrostatic potential, HSE06's valence-band top lies 0.37 eV below r²SCAN+rVV10's, and its conduction-band bottom 0.29 eV above r²SCAN+rVV10's, whose gap is 2.33 eV with the supercell's settings. Unless it is said below, a deep level stays put while those edges move, so its depth changes by that edge's shift.", "The level (+1/0) is shallow: no deeper state of its electron was found by a search that began in PBEsol, and a hydrogen-like model with a calculated band mass of 0.41 free-electron masses binds it by roughly 0.035 eV.", "At a charge of +1, it has 4 S at 2.87 to 2.93 Å and 2 Se at 3.03 Å, where Ba had 4 S at 3.19 to 3.22 Å and 2 Se at 3.26 Å.", "These energies put the crystal 5 meV per atom above its competing phases of other formulas, which is within the functional's error, so it is taken as level with them, which narrows the chemical potentials' range or fixes them.", "The 4f electrons of Pm are held in the core, so any band edge, level or trapping that they would bring is left out. At a charge of −1 the extra electrons spread widely from each of the search's usual starting structures that settled in PBEsol, whose conduction band lies too low. So four distorted starting structures were relaxed again at a k-point where that band lies 0.58 eV higher. None gave a settled structure with those electrons localised in the gap. A DX centre isn't ruled out.", "With the Fermi level less than 2.47 eV above the valence-band top its energy is below zero, so it would form until it had pushed the Fermi level back.", "Only the nearest neighbours are listed, so longer bonds may be left out. HSE06 often makes so wide a gap too narrow, by a few tenths of an eV or, in the widest, by over 2 eV, so levels may lie further from one edge or both than is given, and one just inside the true gap may be missed. The edges' error also passes into the formation energies of charged states, and of those with a shallow or localised carrier."]}, "run_times": {"this_property": ["Our DFT code, r²SCAN single point, 2 runs (8 atoms): 7 s (32 k-points) and 11 s (128 k-points) on 4 vCPUs (AMD EPYC).", "Our DFT code, r²SCAN single point with band energies, 2 runs (8 atoms, 32 k-points): 9 s (bands at 15 k-points) and 15 s (bands at 63 k-points) on 4 vCPUs (AMD EPYC).", "Our DFT code, HSE06 single point with band energies (8 atoms, 45 k-points, bands at 3 k-points): 53 s on 16 vCPUs (Intel Xeon).", "Our DFT code, r²SCAN single point with band energies (8 atoms, 105 k-points, bands at 4 k-points): 14 s on 4 vCPUs (Intel Xeon).", "Our DFT code, r²SCAN DFPT Γ-point phonons, permittivity and Born charges with their ground state (8 atoms, 54 k-points, further k-points of its own for the field's response): 37 s on 16 vCPUs (Intel Xeon).", "pydefect, finite-size charge corrections, 10 runs: 2 to 4 s each on 4 vCPUs, summing to 23 s.", "Its runs, timed or not, include those on the perfect crystal, and any on an element, but not those behind its hull of competing phases."]}}